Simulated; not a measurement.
{"formula": "C8H4F6N4Zn", "space_group": "P6_4", "property": "Bader charges", "method": {"name": "r²SCAN+rVV10, with Bader's analysis of the density", "program": "our DFT code", "known_error": "In our tests on over 100 crystals, our DFT code's and VASP's mean charges of an element differed by 0.01 e in the median, and by about 0.3 e at most, in perchlorates, where our DFT code's match a calculation with all the electrons."}, "notes": ["Sites are numbered by element in the order of the structure's list, and are given only where an element's atoms differ by 0.05 e or more.", "A Bader charge is not an oxidation state: in a salt it's usually smaller, and in an alloy it also counts how the atoms share the space.", "Our own script averages the atoms' charges, and gives any maximum of the density on a bond between two like atoms of a non-metal or metalloid to those atoms.", "The remaining notes are on the crystal's structure and ground state.", "The gap in r²SCAN+rVV10 is typically 20 to 30% too narrow, by our tests."], "caution": "The crystal's structure or ground state is in some doubt; see the notes after the results.", "values": {"mean_charges_e": {"Zn": 1.28, "C": 0.96, "N": -1.32, "H": 0.09, "F": -0.67}, "charges_of_unlike_sites_e": {"C1": 0.41, "C2": 0.43, "C3": 1.13, "C4": 1.87}, "mean_basin_volumes_Å3": {"Zn": 10.5, "C": 8.2, "N": 12.9, "H": 6.7, "F": 15.3}}, "structure": {"cell": {"a": 8.375, "c": 13.057}, "sites": [["Zn", "3b", 0.5, 0.5, 0.0009], ["C", "6c", 0.0375, 0.2491, 0.8147], ["C", "6c", 0.1115, 0.8583, 0.5633], ["C", "6c", 0.2413, 0.7226, 0.4908], ["C", "6c", 0.2903, 0.579, 0.465], ["N", "6c", 0.125, 0.4187, 0.7683], ["N", "6c", 0.1314, 0.7063, 0.5691], ["H", "6c", 0.0262, 0.8796, 0.6169], ["H", "6c", 0.0933, 0.8611, 0.7882], ["F", "6c", 0.17, 0.4513, 0.399], ["F", "6c", 0.1958, 0.5427, 0.0872], ["F", "6c", 0.1945, 0.7065, 0.2158]], "relaxed_in": "r²SCAN+rVV10", "starting_structure": "a measured one from the Crystallography Open Database"}, "ground_state": {"method": "r²SCAN+rVV10", "program": "our DFT code", "energy_above_hull_meV_per_atom": 264, "magnetic_order": "none"}, "notes_on_the_results": {"notes": ["The basins leave out 7% of the cell, where the density is under 0.001 electrons per bohr³.", "The remaining notes are on the crystal's structure and ground state.", "Its volume ends 8% smaller than in the measured structure from which it began."]}, "run_times": {"this_property": ["Our DFT code, r²SCAN+rVV10 single point with Bader charges (69 atoms, 75 k-points): 51 s on 16 vCPUs (AMD EPYC)."]}}